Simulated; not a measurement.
{"formula": "SrCa12Ag6", "space_group": "Im-3", "property": "electric field gradients and quadrupole couplings", "method": {"name": "r²SCAN", "program": "dft", "known_error": "In our tests on 74 crystals, 83 quadrupole couplings of various elements lay typically 10% from the measured ones, and within 25% four times in five, though small ones can be far off."}, "notes": ["The gradients are for atoms at rest. Vzz is the tensor's principal value of largest size. A coupling is the size of eQVzz/h, for the isotope's tabulated quadrupole moment Q (Stone, IAEA, INDC(NDS)-0833, 2021)."], "caution": "Some of these results are doubtful; see the notes after them.", "structure": {"cell": {"a": 10.898}, "sites": [["Sr", "2a", 0, 0, 0], ["Ca", "24g", 0, 0.1842, 0.3073], ["Ag", "12e", 0.1249, 0, 0.5]], "relaxed_in": "r²SCAN", "starting_structure": "a calculated one from the Alexandria database"}, "values": {"sites": {"Sr": {"Vzz_1e21_V_per_m2": 0.0}, "Ca": {"Vzz_1e21_V_per_m2": 1.15, "asymmetry": 0.86, "Vzz_axis": "along ⟨100⟩", "isotope": "43Ca", "quadrupole_coupling_size_MHz": 1.14, "highest_NQR_line_MHz": 0.224}, "Ag": {"Vzz_1e21_V_per_m2": 7.75, "asymmetry": 0.08}}}, "ground_state": {"method": "r²SCAN", "program": "dft", "energy_above_hull_meV_per_atom": 67, "magnetic_order": "none"}, "notes_on_the_results": {"notes": ["At Ag, a coarser mesh of k-points may change the gradient by up to a quarter, or by 0.04 × 10²¹ V/m² where it is small.", "Where the asymmetry is near 1, Vzz's sign and axis say little."]}, "run_times": {"this_property": ["r²SCAN single point with electric field gradients, 2 runs (19 atoms): 10 s (6×6×6 k-mesh) and 15 s (7×7×7 k-mesh) on 16 vCPUs (Intel Xeon)."]}}